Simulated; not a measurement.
{"formula": "Bi2FeSnO6", "space_group": "P2_1/c", "property": "Bader charges", "method": {"name": "r²SCAN+U (U = 2.5 eV on Fe), with Bader's analysis of the density", "program": "our DFT code", "known_error": "In our tests on over 100 crystals, our DFT code's and VASP's mean charges of an element differed by 0.01 e in the median, and by about 0.3 e at most, in perchlorates, where our DFT code's match a calculation with all the electrons."}, "notes": ["A Bader charge is not an oxidation state: in a salt it's usually smaller, and in an alloy it also counts how the atoms share the space.", "Our own script averages the atoms' charges, and gives any maximum of the density on a bond between two like atoms of a non-metal or metalloid to those atoms.", "The values leave out spin–orbit coupling.", "The remaining notes are on the crystal's structure and ground state.", "In our tests on oxides, the gap in r²SCAN with a U missed measured ones by 0.5 eV on average, and was about as often too wide as too narrow.", "With spin–orbit coupling a gap in r²SCAN+U is usually too narrow, so it needn't be nearer the real one than the gap without.", "r²SCAN+U can choose the wrong magnetic order, or give one to a crystal that really has none."], "values": {"mean_charges_e": {"Bi": 1.94, "Fe": 1.48, "Sn": 2.52, "O": -1.31}, "mean_basin_volumes_Å3": {"Bi": 17.0, "Fe": 9.7, "Sn": 9.8, "O": 12.8}}, "structure": {"cell": {"a": 5.539, "b": 6.016, "c": 9.507, "beta": 124.6}, "sites": [["Bi", "4e", 0.2384, 0.0469, 0.7502], ["Fe", "2a", 0, 0, 0], ["Sn", "2d", 0.5, 0, 0.5], ["O", "4e", 0.1348, 0.1723, 0.453], ["O", "4e", 0.279, 0.7004, 0.4451], ["O", "4e", 0.3681, 0.0389, 0.2476]], "relaxed_in": "r²SCAN+U (U = 2.5 eV on Fe)", "starting_structure": "a calculated one from the Alexandria database"}, "ground_state": {"method": "r²SCAN+U", "program": "our DFT code", "energy_above_hull_meV_per_atom": 63, "magnetic_order": "antiferromagnetic"}, "run_times": {"this_property": ["Our DFT code, r²SCAN+U single point with Bader charges (20 atoms, 144 k-points, spin-polarised): 78 s on 16 vCPUs (AMD EPYC)."]}}